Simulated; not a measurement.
{"formula": "Tm2CoGe2", "space_group": "C2/m", "property": "magnetic ground state among collinear orders", "method": {"name": "r²SCAN", "program": "our DFT code", "known_error": "On metals of V to Ni other than oxides and halides in our tests, it told rightly whether a magnet has a net moment or is an antiferromagnet in 82 of 96, made strong magnets' net moments 14% too large on average, and gave moments to 13 of 22 that have no magnetic order. Its competing phases and elements may have used any of our builds. Put on one zero, their energies agreed within 0.13 meV per atom in nine of ten, but about one magnetic run in fifty ended in another state."}, "notes": ["The moments are spins alone, and a site's is that within a sphere whose radius is about 0.4 of its atom's shortest bond.", "A label such as Tm1 counts that element's sites, in the structure's order.", "Tm is calculated as trivalent, with its 4f electrons held in the core, so their moment and levels are left out. Its PAW file is pslibrary's, regenerated with an added f projector that was set by agreement with VASP.", "r²SCAN puts the magnetic metals Cr, Fe and Co too low in energy beside many of their compounds, so one that has been made can seem unstable, most of all where that element is among its competing phases.", "Plain r²SCAN's moments in the antiferromagnetic metals that we tested were about right where the measured ones are large, but 1 to 2 μB too high where those are about 2 μB or less. Plain r²SCAN also gives moments, small or large, to many metals that have no magnetic order."], "caution": "Some of these results are doubtful; see the notes after them.", "values": {"magnetic_order_without_4f_moments": "antiferromagnetic", "kind_of_order_is_decided_in_this_method": true, "net_moment_without_4f_moments_μB_per_formula_unit": 0.0, "site_moments_without_4f_moments_μB": {"Tm1": [0.03, -0.03], "Tm2": [0.05, -0.05], "Co": [0.67, -0.67]}, "list_of_orders": [{"order": "the ground state's order (spins opposed in all of the Co–Co pairs at 3.62 Å, none at 5.00 Å and none at 6.26 Å)", "energy_meV_per_magnetic_atom": -5.5}, {"order": "spins opposed in half of the Co–Co pairs at 3.62 Å, all at 5.00 Å and all at 6.26 Å", "energy_meV_per_magnetic_atom": -4.3}, {"order": "spins opposed in all of the Co–Co pairs at 3.62 Å, none at 5.00 Å and all at 6.26 Å", "energy_meV_per_magnetic_atom": -4.2}, {"order": "spins opposed in half of the Co–Co pairs at 3.62 Å, none at 5.00 Å and all at 6.26 Å", "energy_meV_per_magnetic_atom": -3.7}, {"order": "no moments", "energy_meV_per_magnetic_atom": 0}]}, "structure": {"cell": {"a": 10.218, "b": 4.131, "c": 10.017, "beta": 117.27}, "sites": [["Tm", "4i", 0.0075, 0, 0.3334], ["Tm", "4i", 0.1895, 0, 0.1164], ["Co", "4i", 0.2724, 0, 0.6589], ["Ge", "4i", 0.3445, 0, 0.4398], ["Ge", "4i", 0.4853, 0, 0.1211]], "relaxed_in": "r²SCAN", "starting_structure": "a calculated one from the Materials Project"}, "ground_state": {"method": "r²SCAN", "program": "our DFT code", "energy_above_hull_meV_per_atom": 14}, "notes_on_the_results": {"notes": ["By their coarse meshes of k-points, the list's energies can be several meV off.", "Spins are opposed in all of the Co–Co pairs at 3.64 Å and in none at 4.13 Å. The spins form alternating (1 0 −2) layers, 2.5 Å apart. DFT often gives a metal weak moments, outside its 4f shells, that the real one lacks, so this one's may not be real.", "This is the lowest state found from 14 collinear starts. The list's distances and energies, per Co, are from rougher runs with fewer k-points, on the structure relaxed from parallel spins. With the two compared states relaxed and with the full k-points, this state lies 5.6 meV per Co below the state without moments. The list leaves out further states, from −1.4 up."]}}